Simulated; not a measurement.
{"formula": "HfRhPdAu", "space_group": "Pmmm", "property": "Mössbauer parameters", "of": {"nucleus": "197Au"}, "method": {"name": "r²SCAN", "program": "dft", "known_error": "Those of linear gold(I) were 11 to 38% too small, and those of square-planar gold(III) up to 1.9 mm/s off, most of all where the measured one is near zero."}, "notes": ["Spin–orbit coupling is left out, which can move the gradients at and beside Hf and Au. In our tests it moved some heavy elements' by next to nothing, and Bi's in Bi₂Se₃ by over half.", "Where the asymmetry is near 1, the signs and Vzz's axis say little.", "The line was fitted to shifts from −1.47 to +2.45 mm/s, so one outside that range may be further off."], "values": {"sites": {"Au": {"isomer_shift_mm_per_s": null, "quadrupole_splitting_mm_per_s": 1.16, "Vzz_1e21_V_per_m2": 9.62, "asymmetry": 0.95, "Vzz_axis": "along b"}}}, "structure": {"cell": {"a": 3.82, "b": 4.001, "c": 4.207}, "sites": [["Hf", "1a", 0, 0, 0], ["Rh", "1f", 0.5, 0.5, 0], ["Pd", "1d", 0.5, 0, 0.5], ["Au", "1g", 0, 0.5, 0.5]], "relaxed_in": "r²SCAN", "starting_structure": "a calculated one from the Alexandria database"}, "ground_state": {"method": "r²SCAN", "program": "dft", "energy_above_hull_meV_per_atom": 0, "magnetic_order": "none"}, "notes_on_the_results": {"notes": ["The parameters are for atoms at rest. Velocities are for the γ ray of 77.3 keV. The splitting has the sign of eQVzz, for the ground level's tabulated quadrupole moment Q of +547 mb (Stone, IAEA, INDC(NDS)-0833, 2021).", "At Au the isomer shift comes out as +3.00 mm/s.", "By Löwdin's projections in the DFT code, Au's d orbitals hold 9.55 electrons, and dxy + dx²−y² − (dxz + dyz)/2 − dz² is +0.02, with z along the axis of Vzz. These counts move charge from anions to cations, so they compare only between sites with like neighbours, and to about 0.03 electron. A positive imbalance makes Vzz more positive, but uneven p orbitals, which aren't counted, often outweigh it.", "The isomer shift is against a source in Pt, from the density at the nucleus by a straight line that is fitted to the measured shifts of 12 sites. It misses those by nearly a fifth of their range, so the shift isn't given as a value.", "The remaining notes are on the crystal's structure and ground state.", "Spin–orbit coupling takes the ground state's density of states at the Fermi level from 0.13 to 0.10 per eV per atom."]}, "run_times": {"this_property": ["r²SCAN single point with electric field gradients (4 atoms, 15,120 k-points): 41 s on 16 vCPUs (Intel Xeon).", "r²SCAN single point with electric field gradients on a coarser k-mesh as a check (4 atoms, 5,880 k-points): 1.8 min on 4 vCPUs (Intel Xeon).", "r²SCAN single point (4 atoms, 3,168 k-points): 40 s on 4 vCPUs (AMD EPYC).", "Together these used 21 vCPU-minutes."]}}